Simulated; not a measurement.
{"formula": "MgPd7As2", "space_group": "I4/mmm", "property": "orbital make-up of the electronic states", "method": {"name": "r²SCAN, with Löwdin's projections of the states", "program": "our DFT code", "known_error": "In our tests on 61 crystals, our DFT code and VASP agreed within 0.05 eV on a centre and 1 point on a share nine times in ten, but another choice of orbitals often changes a share by 10 to 60% of itself, and typically moves a centre by 0.1 eV, or by 0.3 for an early metal's d and 0.7 for a metal's p."}, "notes": ["Our DFT code projects the states on free atoms' orbitals, made orthogonal by Löwdin's method, and our own script averages over energy, so counts and shares are approximate.", "A shell's centre is the mean energy of the middle 80% of its filled states, over all its element's atoms, and its marks are the means around their 10% and 90% points. Its count includes its share of the bonds, so a formally empty shell has one too.", "Energies are from the Fermi level, and states are counted down to −12 eV, or −17 for As 4s and As 4p. A shell may have gaps between its marks, so its centre is a mean and needn't be a level. Weight in a distant band can pull a mark far out, and the centre too.", "Densities of states are of both spins, and are converged to about 5%, except beside narrow peaks and in dips. Those at the Fermi level are averaged over about 0.1 eV, so beside a steep edge they take in its tail.", "The rest of the states lies in shells that aren't named, such as most elements' outer s, or in no orbital, as between the atoms. Most metals' empty p shells aren't projected on, so their neighbours' counts and shares take in part of that weight."], "values": {"filled_shells": {"Pd 4d": {"electrons_per_atom": 9.3, "centre_eV": -3.08, "lower_mark_eV": -5.1, "upper_mark_eV": -1.4}, "As 4s": {"electrons_per_atom": 1.6, "centre_eV": -12.24, "lower_mark_eV": -13.0, "upper_mark_eV": -4.7}, "As 4p": {"electrons_per_atom": 3.5, "centre_eV": -4.96, "lower_mark_eV": -6.5, "upper_mark_eV": -1.0}}, "states_at_the_fermi_level_per_eV_per_atom": 0.3, "mean_states_per_eV_per_atom_in_ranges_from_the_fermi_level": {"−1.5 to 0 eV": 0.59, "−0.3 to 0 eV": 0.38, "0 to 0.3 eV": 0.37, "0 to 1.5 eV": 0.35}, "shares_at_the_fermi_level_percent": {"Pd 4d": 49, "As 4p": 25, "As 4s": 3, "the rest": 23}, "states_at_the_fermi_level_per_eV_per_atom_of_its_element": {"Pd 4d": 0.21, "As 4s": 0.049, "As 4p": 0.37}}, "structure": {"cell": {"a": 4.004, "c": 20.066}, "sites": [["Mg", "2a", 0, 0, 0], ["Pd", "2b", 0, 0, 0.5], ["Pd", "4d", 0, 0.5, 0.25], ["Pd", "8g", 0, 0.5, 0.0986], ["As", "4e", 0, 0, 0.3302]], "relaxed_in": "r²SCAN", "starting_structure": "a calculated one from the Alexandria database"}, "ground_state": {"method": "r²SCAN", "program": "our DFT code", "energy_above_hull_meV_per_atom": 13, "magnetic_order": "none"}, "notes_on_the_results": {"notes": ["Within 1.5 eV of the Fermi level the density of states, per eV and atom and averaged over about 0.1 eV, is highest (1.17) at the lower end of that range. Within 1.5 eV of the Fermi level it is lowest (0.27) at +1.00 eV."]}, "run_times": {"this_property": ["Our DFT code, r²SCAN single point with density of states (10 atoms, 9×9×9 k-mesh, 17×17×17 k-mesh for the density of states): 39 s on 16 vCPUs (AMD EPYC)."]}}